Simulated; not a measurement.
{"formula": "Sr3Pt2Au", "space_group": "Cmmm", "property": "relaxed structure and formation energy", "method": {"name": "r²SCAN", "program": "our DFT code", "known_error": "On alloys and other crystals with few anions or none in our tests, it missed measured formation enthalpies by 0.05 eV per atom and volumes by 1.5% on average. Its competing phases and elements may have used any of our builds. Put on one zero, their energies agreed within 0.13 meV per atom in nine of ten, but about one magnetic run in fifty ended in another state."}, "notes": ["A learned potential took the relaxation's first steps, and DFT finished it. No distortion of lower symmetry was looked for, except any that an order of spins or orbitals brings, so the crystal may be unstable against one.", "The values with spin–orbit coupling rest on a further run, with no atom moved. All the others leave it out. In our tests on six compounds, our DFT code and VASP differed by 0.01 eV per atom on average in the coupling's effect on the formation energy.", "The hull is built from a list of measured and predicted phases of these elements, in the same method. Most of those were relaxed by a learned potential and then loosely by DFT, which in a few left the potential's cell as it was.", "In our tests the cohesive energies of 22 transition metals missed by 0.4 eV per atom on average, and a compound carries its elements' errors in proportion.", "The states at the Fermi level are averaged over about 0.1 eV.", "A label such as Sr1 counts that element's sites, in the structure's order.", "The formation energy is relative to fcc Sr (ferromagnetic in r²SCAN, unlike the real metal; the moments lower that metal by about 8 meV per Sr atom), fcc Pt and fcc Au.", "Our list of phases has no other structure of this formula, so none was compared."], "structure": {"cell": {"a": 5.253, "b": 15.669, "c": 3.714}, "sites": [["Sr", "2a", 0, 0, 0], ["Sr", "4i", 0, 0.327, 0], ["Pt", "4j", 0, 0.1628, 0.5], ["Au", "2c", 0.5, 0, 0.5]], "relaxed_in": "r²SCAN", "before_relaxation": {"source": "a calculated one from the Alexandria database", "space_group": "Cmmm", "cell": {"a": 5.284, "b": 15.815, "c": 3.751}, "sites": [["Sr", "2a", 0, 0, 0], ["Sr", "4i", 0, 0.327, 0], ["Pt", "4j", 0, 0.1632, 0.5], ["Au", "2c", 0.5, 0, 0.5]]}}, "values": {"formation_energy_eV_per_atom": -0.811, "energy_above_hull_meV_per_atom": 73, "cohesive_energy_eV_per_atom": 4.17, "band_gap_eV": 0.0, "states_at_fermi_level_per_eV_per_atom": 0.34, "unenhanced_sommerfeld_coefficient_mJ_per_K2_per_mol_of_atoms": 0.8, "density_g_per_cm3": 9.23, "volume_Å3_per_atom": 25.48, "magnetic_order": "none", "formation_energy_with_spin_orbit_eV_per_atom": -0.753, "band_gap_with_spin_orbit_eV": 0.0, "states_at_fermi_level_with_spin_orbit_per_eV_per_atom": 0.35, "dimensions_of_bonding": 3, "is_polar": false, "nearest_neighbours_Å": {"Sr–Pt": 3.16, "Sr–Au": 3.22}, "neighbours": {"Sr1": "4 Pt at 3.16 Å, 4 Au at 3.22 Å and 6 Sr (2 at 3.71 and 4 at 3.77 Å)", "Sr2": "6 Pt (2 at 3.17 and 4 at 3.22 Å), 2 Au at 3.29 Å and 6 Sr (2 at 3.57, 2 at 3.71 and 2 at 3.77 Å)", "Pt": "8 Sr (2 at 3.16, 2 at 3.17 and 4 at 3.22 Å)", "Au": "8 Sr (4 at 3.22 and 4 at 3.29 Å)"}, "shortest_distances_of_other_pairs_Å": {"Pt–Au": 3.66, "Pt–Pt": 3.71, "Au–Au": 3.71}, "lowest_mixture_of_other_formulas": [{"formula": "Sr2PtAu", "space_group": "P2_1/m", "share_of_atoms": 0.667, "formation_energy_eV_per_atom": -0.875, "structure_is_from": "Alexandria"}, {"formula": "SrPt", "space_group": "P6_3/mmc", "share_of_atoms": 0.333, "formation_energy_eV_per_atom": -0.902, "structure_is_by_analogy": true}], "energy_above_that_mixture_meV_per_atom": 73}, "notes_on_the_results": {"notes": ["No lower state came from starting with parallel spins."]}, "run_times": {"relaxation_and_ground_state": ["The learned potential PET-MAD, first guess at the structure, which DFT may not use (6 atoms): 13 s on 4 vCPUs (AMD EPYC).", "Our DFT code, r²SCAN single point, 5 runs (6 atoms): from 8 s (60 k-points, spin-polarised) to 17 s (560 k-points) on 4 vCPUs (AMD EPYC), summing to 55 s.", "Our DFT code, r²SCAN relaxation (6 atoms, 240 k-points, 4 steps): 20 s on 4 vCPUs (AMD EPYC).", "Our DFT code, r²SCAN relaxation (6 atoms, 560 k-points, 4 steps): 9 s on 16 vCPUs (Intel Xeon).", "Our DFT code, r²SCAN single point with band energies (6 atoms, 288 k-points, bands at 236 k-points): 10 s on 16 vCPUs (AMD EPYC).", "Our DFT code, r²SCAN single point with density of states (6 atoms, 140 k-points, 1,120-point k-mesh for the density of states): 21 s on 4 vCPUs (AMD EPYC).", "Our DFT code, r²SCAN+SOC single point with density of states (6 atoms, 140 k-points, 1,120-point k-mesh for the density of states): 15 s on 16 vCPUs (AMD EPYC).", "Together these used 16 vCPU-minutes."]}}